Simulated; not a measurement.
{"formula": "RbTmO2", "space_group": "R-3m", "property": "point defect", "of": {"defect": "C on O's site"}, "method": {"name": "r²SCAN supercell at one k-point, searched from several starting structures in PBEsol, relaxed in VASP, given its energies by single points in our DFT code, corrected for its size, and set against HSE06's band edges", "program": "VASP 6.6.1 for the supercells' structures, with our DFT code for their energies, our DFT code for the band edges and the permittivity, our DFT code for the search for higher spins, and pydefect 0.10.1 for the correction", "known_error": "Twenty-four acceptors' levels were 0.26 eV from measured ones on average, and mostly too deep; formation energies were 0.5 eV off for Schottky and Frenkel pairs, nearly all in halides, and a like calculation of neutral oxygen vacancies was 0.8 eV off. All those tests but the oxygen vacancies' had VASP's energies for the supercells, and not our DFT code's. For those energies the cells weren't relaxed again in our DFT code, which would usually change the energies only slightly. A capture's relaxation and emission peak are more sensitive to that."}, "notes": ["Charges from +4 to −2 were calculated, in a supercell of 48 atoms whose images lie 9.6 Å apart. There, at one mean-value k-point, away from Γ, VASP relaxed 26 defect structures with PBEsol, and then, with r²SCAN, the best at each charge that the defect held. A relaxation stops, often at its first step in the second functional, once it is predicted to gain under 4 meV more in the first or 8 meV in the second, and that gain is counted. One that runs out of steps may have up to 50 meV left. The size correction (after Kumagai and Oba) uses a static permittivity of 9.8 to 15.9 by axis.", "Aligned by the mean electrostatic potential, HSE06's valence-band top lies 0.73 eV below r²SCAN's, and its conduction-band bottom 0.29 eV above r²SCAN's, whose gap is 4.14 eV with the supercell's settings. The 4f electrons of Tm are held in the core, so any band edge, level or trapping that they would bring is left out. Unless it is said below, a deep level stays put while those edges move, so its depth changes by that edge's shift.", "The remaining notes are on the crystal's structure and ground state.", "Tm is calculated as trivalent, with its 4f electrons held in the core, so their moment and levels are left out. Its PAW file is pslibrary's, regenerated with an added f projector that was set by agreement with VASP.", "Tm's empty 4f level may really lie below the conduction band, and narrow the gap.", "The gap in r²SCAN is usually too narrow, unless a real 4f level lies inside it."], "caution": "Some of these results are doubtful; see the notes after them.", "structure": {"cell": {"a": 3.413, "c": 19.455}, "sites": [["Rb", "3a", 0, 0, 0], ["Tm", "3b", 0, 0, 0.5], ["O", "6c", 0, 0, 0.2244]], "relaxed_in": "r²SCAN", "starting_structure": "a measured one from the Crystallography Open Database"}, "values": {"host_band_gap_eV": 5.16, "stable_charges": [4, 0, -1, -2], "further_charges_may_be_stable": true, "transition_levels": [{"charges": "+4/0", "above_valence_band_eV": 2.19, "below_conduction_band_eV": 2.97}, {"charges": "0/-1", "above_valence_band_eV": 3.49, "below_conduction_band_eV": 1.67}, {"charges": "-1/-2", "above_valence_band_eV": 4.23, "below_conduction_band_eV": 0.93}], "formation_energy_with_fermi_level_at_valence_band_top_eV": {"+4": -3.79, "+2": null, "+1": 2.9, "0": 4.95, "-1": 8.45, "-2": 12.68}, "formation_energy_with_fermi_level_in_mid_gap_eV": 4.95, "growth_for_these_energies": {"favours_the_defect": "most", "chemical_potentials_from_elements_at_0_K_eV": {"C": -0.07, "O": -4.22}, "in_equilibrium_with": ["elemental Rb", "solid Tm₂O₃ from the Materials Project", "solid RbC₈ from the Materials Project"]}, "unpaired_electrons": {"+4": 0, "0": 2, "-1": 1, "-2": 0}}, "ground_state": {"method": "r²SCAN", "program": "our DFT code", "energy_above_hull_meV_per_atom": 0, "magnetic_order_without_4f_moments": "none"}, "notes_on_the_results": {"notes": ["The formation energies and levels are from single points in our DFT code with r²SCAN, at the same k-point, on the structures that VASP relaxed: the perfect cell's and the defect's at charges of +4, +3, +2, +1, 0, −1 and −2, and also as the trapped hole distorts it. The elements' energies are our DFT code's too, as the chemical potentials are. The structures, the spins, the orbitals that decide which states count and the relaxation that follows a capture are VASP's. So are r²SCAN's own gap and band edges above. Our DFT code holds the 4f electrons of Tm in the core too, with an f projector that was set by agreement with VASP.", "The level (+4/0) takes more than one electron at once, but a charge between may be stable, so a negative U isn't shown.", "At a charge of −2, it has 3 Tm at 2.26 Å and 3 Rb at 2.87 Å, where O had 3 Tm at 2.27 Å and 3 Rb at 2.89 Å. At a charge of −1, with one unpaired electron and 78% of the atoms' spin on one C and one Tm, it has 3 Tm at 2.27 to 2.37 Å and 3 Rb at 2.80 to 2.88 Å, where O had 3 Tm at 2.27 Å and 3 Rb at 2.89 Å. At a charge of 0, with two unpaired electrons and 57% of the atoms' spin on one C, it has 3 Tm at 2.43 to 2.45 Å and 3 Rb at 2.81 to 2.87 Å, where O had 3 Tm at 2.27 Å and 3 Rb at 2.89 Å. At a charge of +4, it has 3 O at 1.45 Å and 3 Tm at 2.39 Å, where O had 3 Tm at 2.27 Å and 3 Rb at 2.89 Å (of which 3 Rb are now 4.44 to 4.47 Å away), and lies 1.8 Å off the site.", "Where a closed shell's last filled and first empty orbitals lay close in energy and were at least partly localised, our DFT code relaxed it in r²SCAN both without spin and as a triplet. For the charge of +2, where they lay 0.76 eV apart, the triplet was then relaxed in VASP too, and there it lies 0.34 eV lower than the closed shell, and so takes its place. No state with opposed spins and no net moment was sought.", "O₂ is taken as no richer than at 1000 K and 1 bar, and all else is at 0 K. With the Fermi level near enough to the valence-band top its energy is below zero, so it would form until it had pushed the Fermi level back.", "The size correction reaches 2.5 eV, so the energy at a charge of +4 is less sure. No charge more positive than +4 was calculated, though it may reach one, so a level may be missing, and the formation energy too high. Each charge's spin was chosen at a k-point that splits degenerate levels, and in PBEsol unless another came close there or a triplet was run as above, so a higher one may be the true one. Only the nearest neighbours are listed, so longer bonds may be left out. HSE06 often makes so wide a gap too narrow, by a few tenths of an eV or, in the widest, by over 2 eV, so levels may lie further from one edge or both than is given, and one just inside the true gap may be missed. The edges' error also passes into the formation energies of charged states, and of those with a shallow or localised carrier.", "Another form of this crystal is 2 meV per atom lower, so this one may be unstable to a distortion that this supercell can't hold.", "With two or more holes, this defect may have a lower structure than the search found, since the atoms around it can then bond or move in more ways than were tried. So the values that this is likeliest to change aren't given, and the others are for the structures that were found."]}, "run_times": {"this_property": ["Our DFT code, r²SCAN single point (4 atoms, 196 k-points): 5 s on 4 vCPUs (Intel Xeon).", "Our DFT code, HSE06 single point with band energies (4 atoms, 100 k-points, bands at 1 k-point): 30 s on 16 vCPUs (Intel Xeon).", "Our DFT code, r²SCAN single point with band energies (4 atoms, 432 k-points, bands at 4 k-points): 6 s on 4 vCPUs (Intel Xeon).", "Our DFT code, r²SCAN DFPT Γ-point phonons, permittivity and Born charges with their ground state (4 atoms, 196 k-points, 256-point k-mesh for the field's response in a reduced basis, 672-point k-mesh for the sum of the electric susceptibility): 2.7 min on 4 vCPUs (Intel Xeon).", "pydefect, finite-size charge corrections, 36 runs: 2 to 3 s each on 4 vCPUs (AMD EPYC), summing to 86 s.", "Our DFT code, r²SCAN relaxation of a supercell's atoms, to compare its spins, 2 runs (48 atoms, 1 k-point): 54 s (2 steps) and 2.2 min (spin-polarised, 4 steps) on 4 vCPUs (Intel Xeon).", "Our DFT code, r²SCAN single point, 9 runs (48 atoms, 1 k-point): from 6 s (charged cell) to 20 s (spin-polarised, charged cell) on 16 vCPUs (Intel Xeon), summing to 1.7 min.", "Our DFT code, r²SCAN single point with band energies (4 atoms, 432 k-points, bands at 22 k-points): 4 s on 16 vCPUs (Intel Xeon).", "Its runs, timed or not, include those on the perfect crystal, and any on an element, but not those behind its hull of competing phases."]}}